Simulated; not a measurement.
{"formula": "MnS2", "space_group": "Pnnm", "property": "optical response and colour of a metal", "method": {"name": "r²SCAN", "program": "dft", "known_error": "In our tests on 21 metals, its reflectance near 633 nm missed the measured one by 4 percentage points in the median, but by 19 to 28 in copper, TiN and AuAl₂, and in an earlier test by 38 in VN."}, "notes": ["The spectrum is that of independent particles, without local fields or spin–orbit coupling. The free electrons' damping isn't calculated, but taken as 0.1 eV. The transitions between bands are smeared by 0.1 eV, and their lifetimes, which would smooth peaks and dips, are left out.", "A reflectance is a flat surface's at normal incidence, and the colour is that of its mirror reflection in daylight. They and ε are means over polarisations. The film is free-standing and has that mean ε, and the sunlight is AM1.5G. The sphere is far smaller than the wavelength, and a value for a range is a mean over photon energy. The dip is the lowest clear local minimum from 390 to 750 nm, and its place is only rough.", "These are the figures of the magnetic order that is given, and can change much with that order. The plasma energy and colour can be far off if the moments are false.", "The lowest plasmon is taken as the first energy at which ε₁ rises through zero with an ε₂ under 2, or under 5 if that zero is sharp. The strongest peak of energy loss can lie far higher. Over 8 eV ε₁ often grazes zero, so the plasmon can be many eV wide, and another zero could have counted. Its energy hasn't been tested against measurement.", "The remaining notes are on the crystal's structure and ground state.", "Without a U, r²SCAN can turn an insulating sulfide or selenide with moments into a metal, as r²SCAN did GaV₄S₈ in our tests, though most such metals had no gap in HSE06 either.", "r²SCAN can give a metal moments that are too large, or that the real one lacks, and can choose the wrong order.", "r²SCAN's large moments on Mn made several metals' volumes over 5% too large in our tests."], "values": {"unscreened_plasma_energy_of_free_electrons_eV": 3.05, "least_unscreened_plasma_energy_over_polarisations_eV": 2.44, "polarisation_of_plasmon_and_onset": "along b", "lowest_plasmon_eV": 21.71, "interband_onset_eV": null, "reflectance_percent": {"450 nm": 47, "550 nm": 46, "633 nm": 41, "650 nm": 39}, "permittivity_at_633_nm": {"ε1": 6.9, "ε2": 14}, "dip_in_reflectance": {"wavelength_nm": 700, "reflectance_percent": 37}, "interband_ε2": {"0.5 eV": 35, "0.75 eV": 44, "1 eV": 24, "1.25 eV": 15, "1.5 eV": 12, "2 eV": 14, "3 eV": 8.7, "5 eV": 5.3}, "colour_CIELAB": {"L*": 73, "a*": -4, "b*": -1, "C*": 4}, "sunlight_absorbed_by_an_opaque_piece_percent": 51, "daylight_through_a_10_nm_film_percent": 28, "width_of_hyperbolic_range_eV": 0.0, "absorption_of_a_small_sphere_in_water_um2_per_um3": {"400 to 700 nm": 18, "700 to 1350 nm": 9.5}, "mean_interband_ε2_from_800_to_2500_nm": 26}, "structure": {"cell": {"a": 5.058, "b": 5.936, "c": 3.481}, "sites": [["Mn", "2a", 0, 0, 0], ["S", "4g", 0.223, 0.3685, 0]], "relaxed_in": "r²SCAN", "starting_structure": "a calculated one from the Materials Project"}, "ground_state": {"method": "r²SCAN", "program": "dft", "energy_above_hull_meV_per_atom": 160, "magnetic_order": "ferromagnetic"}, "notes_on_the_results": {"notes": ["The free electrons' plasma energy is 3.05 eV (2.4 along a, 3.5 along b and 3.2 along c). The plasmon is given for light polarised along b, where the crystal conducts best. That polarisation's ε₁ first rises through zero at 1.65 eV, but with an ε₂ of 7.5 that is too damped to count as a plasmon. The lowest zero that is sharp, or has little loss, is the plasmon at 21.71 eV.", "Up to 8 eV, the mean ε₂ of the transitions between bands has local peaks of 47 at 0.7 eV and 16 at 2.3 eV. For light polarised along b, the ε₂ of the transitions between bands is already over 1 at 0.3 eV, the lowest energy that is looked at, so no onset is given. A clear window, in which it stays under 1 just above the plasmon, is looked for only where the plasmon lies under 5 eV.", "At 633 nm, by axis, ε is 8.3 + 22i along a, 5.2 + 9.0i along b and 7.0 + 11i along c. Depending on the polarisation, it reflects 51% along a, 34% along b and 37% along c, a contrast of 17 points.", "Between 0.5 and 5 eV, a small sphere of it in water absorbs with its most prominent peak at 1.58 eV, where its cross-section for each volume is 13 μm² per μm³ and ε is −1.2 + 8.0i for the polarisation that absorbs most. By 5 eV that cross-section has risen further, to 70. The sphere's plasmon needs ε₁ near −3.5 and a small ε₂.", "From 2.33 eV to 6.78 eV, ε₁ is negative for one polarisation and positive for another, and that is the widest of several such stretches. But to count as hyperbolic it has to be larger in size than ε₂ in both, and no such range is 0.05 eV wide. Within that stretch it comes nearest at 3.40 eV, where ε is −4.5 + 8.5i along a, 5.5 + 9.2i along b and 2.3 + 7.9i along c.", "The remaining notes are on the crystal's structure and ground state.", "The crystal lies 160 meV per atom above another structure of this formula, one built by analogy with a form of VS₂, in space group P-3m1."]}, "run_times": {"this_property": ["r²SCAN single point with independent-particle optics (6 atoms, 840 k-points, 42 empty bands, spin-polarised): 30 min on 4 vCPUs (AMD EPYC)."]}}